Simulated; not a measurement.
{"formula": "K3SbO3", "space_group": "P2_13", "property": "phonon spectrum", "method": {"name": "harmonic phonons by finite displacements in r²SCAN", "program": "The DFT code for the forces and phonopy 4.13 for the interpolation, with our own scripts for the force constants and sums", "known_error": "In our tests of r²SCAN on insulators without moments, the highest optical frequency at Γ, without any longitudinal shift, was typically 1.3% from the measured one (91 crystals) and the entropy at 298 K 1.2% (62), with nine in ten within about 6 and 4%, but one soft polar mode was 30% too low."}, "notes": ["The force constants are from frozen waves at 4 distinct wavevectors, on a superlattice that is at least 16 Å across.", "The LO–TO splitting is from Born charges and ε∞ found by perturbation theory with r²SCAN.", "The optical frequencies at Γ are without the shift of the longitudinal modes.", "The sums over the modes are given whether or not the crystal survives to each temperature, and leave out anharmonicity and thermal expansion.", "An instability between the calculated wavevectors could be missed, as could a weak one to a uniform strain.", "The Debye temperature is that of a Debye spectrum with the same mean frequency, and can lie far from the usual one, which rests on the sound waves.", "The dispersion's lines are in the reciprocal axes of the conventional cell, and run from Γ up to the wave that doubles the primitive cell. A point with * is interpolated, which is least sure for the lowest branches, and can make a real mode imaginary. At ζ = 0 the longitudinal modes have their shift for that direction.", "The values leave out spin–orbit coupling.", "The remaining notes are on the crystal's structure and ground state.", "The gap in r²SCAN is typically 20 to 30% too narrow, by our tests."], "values": {"has_imaginary_modes": false, "highest_frequency_cm-1": 683, "optical_frequencies_at_gamma_cm-1": [55, 55, 63, 63, 63, 70, 72, 72, 72, 91, 91, 91, 93, 93, 95, 98, 98, 98, 111, 111, 111, 118, 118, 124, 124, 124, 125, 130, 130, 130, 143, 143, 143, 146, 146, 146, 154, 155, 155, 155, 157, 157, 164, 164, 164, 171, 171, 171, 177, 177, 177, 178, 179, 179, 182, 182, 182, 283, 283, 286, 286, 286, 318, 318, 318, 320, 337, 337, 337, 605, 605, 613, 613, 613, 627, 627, 627, 667, 674, 674, 674], "highest_longitudinal_frequency_at_gamma_cm-1": 683, "frequencies_at_zone_boundary_cm-1": {"X": [35, 35, 39, 39, 53, 53, 69, 69, 72, 72, 76, 76, 92, 92, 98, 98, 99, 99, 105, 105, 107, 107, 110, 110, 116, 116, 118, 118, 127, 127, 128, 128, 134, 134, 143, 143, 145, 145, 151, 151, 152, 152, 160, 160, 162, 162, 165, 165, 168, 168, 172, 172, 174, 174, 179, 179, 184, 184, 197, 197, 284, 284, 285, 285, 299, 299, 321, 321, 331, 331, 345, 345, 606, 606, 610, 610, 624, 624, 639, 639, 675, 675, 680, 680], "M": [40, 40, 40, 40, 58, 58, 66, 66, 75, 75, 80, 80, 94, 94, 94, 94, 102, 102, 102, 102, 111, 111, 112, 112, 117, 117, 123, 123, 132, 132, 132, 132, 135, 135, 137, 137, 144, 144, 147, 147, 149, 149, 150, 150, 161, 161, 165, 165, 167, 167, 169, 169, 175, 175, 177, 177, 192, 192, 192, 192, 284, 284, 285, 285, 299, 299, 321, 321, 335, 335, 343, 343, 606, 606, 606, 606, 625, 625, 635, 635, 680, 680, 680, 680], "R": [51, 51, 51, 51, 57, 57, 57, 57, 76, 76, 76, 76, 98, 98, 98, 98, 102, 102, 102, 102, 113, 113, 113, 113, 124, 124, 124, 124, 130, 130, 130, 130, 131, 131, 131, 131, 148, 148, 148, 148, 151, 151, 151, 151, 164, 164, 164, 164, 171, 171, 171, 171, 173, 173, 173, 173, 185, 185, 185, 185, 284, 284, 284, 284, 314, 314, 314, 314, 339, 339, 339, 339, 603, 603, 603, 603, 629, 629, 629, 629, 683, 683, 683, 683]}, "dispersion_cm-1": {"(ζ, 0, 0)": {"ζ = 0": [0, 0, 0, 55, 55, 63, 63, 64, 70, 72, 72, 73, 91, 91, 92, 93, 93, 95, 98, 98, 101, 111, 111, 112, 118, 118, 124, 124, 124, 125, 130, 130, 134, 143, 143, 144, 146, 146, 153, 154, 155, 155, 157, 157, 159, 164, 164, 164, 171, 171, 173, 177, 177, 178, 179, 179, 180, 182, 182, 204, 283, 283, 286, 286, 298, 318, 318, 319, 320, 337, 337, 348, 605, 605, 613, 613, 623, 627, 627, 654, 667, 674, 674, 683], "ζ = 1/4*": [19, 20, 30, 48, 54, 58, 65, 69, 69, 73, 75, 76, 91, 92, 94, 95, 97, 98, 99, 101, 104, 110, 110, 114, 114, 119, 121, 123, 123, 125, 128, 131, 135, 140, 140, 143, 144, 148, 150, 151, 154, 154, 158, 159, 161, 163, 166, 166, 169, 171, 171, 173, 174, 175, 177, 181, 182, 183, 189, 202, 283, 284, 285, 286, 297, 308, 320, 322, 325, 335, 341, 348, 605, 607, 609, 613, 623, 626, 631, 648, 671, 674, 677, 682], "ζ = 1/2": [35, 35, 39, 39, 53, 53, 69, 69, 72, 72, 76, 76, 92, 92, 98, 98, 99, 99, 105, 105, 107, 107, 110, 110, 116, 116, 118, 118, 127, 127, 128, 128, 134, 134, 143, 143, 145, 145, 151, 151, 152, 152, 160, 160, 162, 162, 165, 165, 168, 168, 172, 172, 174, 174, 179, 179, 184, 184, 197, 197, 284, 284, 285, 285, 299, 299, 321, 321, 331, 331, 345, 345, 606, 606, 610, 610, 624, 624, 639, 639, 675, 675, 680, 680]}, "(ζ, ζ, 0)": {"ζ = 0": [0, 0, 0, 55, 55, 63, 63, 64, 70, 72, 72, 73, 91, 91, 92, 93, 93, 95, 98, 98, 101, 111, 111, 112, 118, 118, 124, 124, 124, 125, 130, 130, 134, 143, 143, 144, 146, 146, 153, 154, 155, 155, 157, 157, 159, 164, 164, 164, 171, 171, 173, 177, 177, 178, 179, 179, 180, 182, 182, 204, 283, 283, 286, 286, 298, 318, 318, 319, 320, 337, 337, 348, 605, 605, 613, 613, 623, 627, 627, 654, 667, 674, 674, 683], "ζ = 1/4*": [22, 27, 45, 45, 50, 62, 63, 69, 71, 74, 75, 78, 91, 92, 94, 96, 99, 100, 100, 103, 106, 108, 111, 114, 116, 119, 119, 122, 124, 126, 130, 131, 133, 139, 139, 142, 145, 146, 148, 150, 151, 152, 156, 160, 160, 163, 164, 166, 169, 169, 170, 173, 174, 175, 177, 178, 185, 187, 189, 200, 283, 284, 285, 286, 297, 305, 320, 323, 328, 335, 342, 346, 605, 606, 608, 612, 623, 626, 632, 645, 674, 676, 678, 683], "ζ = 1/2": [40, 40, 40, 40, 58, 58, 66, 66, 75, 75, 80, 80, 94, 94, 94, 94, 102, 102, 102, 102, 111, 111, 112, 112, 117, 117, 123, 123, 132, 132, 132, 132, 135, 135, 137, 137, 144, 144, 147, 147, 149, 149, 150, 150, 161, 161, 165, 165, 167, 167, 169, 169, 175, 175, 177, 177, 192, 192, 192, 192, 284, 284, 285, 285, 299, 299, 321, 321, 335, 335, 343, 343, 606, 606, 606, 606, 625, 625, 635, 635, 680, 680, 680, 680]}, "(ζ, ζ, ζ)": {"ζ = 0": [0, 0, 0, 55, 55, 63, 63, 64, 70, 72, 72, 73, 91, 91, 92, 93, 93, 95, 98, 98, 101, 111, 111, 112, 118, 118, 124, 124, 124, 125, 130, 130, 134, 143, 143, 144, 146, 146, 153, 154, 155, 155, 157, 157, 159, 164, 164, 164, 171, 171, 173, 177, 177, 178, 179, 179, 180, 182, 182, 204, 283, 283, 286, 286, 298, 318, 318, 319, 320, 337, 337, 348, 605, 605, 613, 613, 623, 627, 627, 654, 667, 674, 674, 683], "ζ = 1/4*": [29, 31, 42, 50, 54, 60, 63, 71, 71, 72, 77, 79, 92, 93, 96, 98, 99, 101, 102, 103, 104, 108, 114, 115, 116, 119, 120, 121, 122, 129, 129, 133, 133, 138, 139, 142, 143, 146, 147, 147, 151, 154, 154, 158, 160, 162, 163, 166, 169, 170, 171, 172, 174, 176, 176, 179, 186, 186, 189, 198, 283, 284, 285, 286, 299, 304, 320, 323, 330, 336, 342, 345, 605, 606, 607, 609, 625, 625, 631, 641, 677, 678, 679, 683], "ζ = 1/2": [51, 51, 51, 51, 57, 57, 57, 57, 76, 76, 76, 76, 98, 98, 98, 98, 102, 102, 102, 102, 113, 113, 113, 113, 124, 124, 124, 124, 130, 130, 130, 130, 131, 131, 131, 131, 148, 148, 148, 148, 151, 151, 151, 151, 164, 164, 164, 164, 171, 171, 171, 171, 173, 173, 173, 173, 185, 185, 185, 185, 284, 284, 284, 284, 314, 314, 314, 314, 339, 339, 339, 339, 603, 603, 603, 603, 629, 629, 629, 629, 683, 683, 683, 683]}}, "density_of_states": {"bin_width_cm-1": 40, "percent_of_modes": [2, 12, 17, 21, 19, 0, 0, 8, 7, 0, 0, 0, 0, 0, 0, 9, 3, 2]}, "mean_frequency_cm-1": 225, "mean_frequency_by_element_cm-1": {"K": 130, "Sb": 162, "O": 340}, "debye_temperature_of_the_mean_frequency_K": 431, "widest_gap_cm-1": 255, "branch_groups": [{"branches": 12, "range_cm-1": [0, 81], "kinetic_energy_percent": {"Sb": 47, "K": 36, "O": 17}}, {"branches": 48, "range_cm-1": [91, 204], "kinetic_energy_percent": {"K": 65, "O": 26}}, {"branches": 4, "range_cm-1": [283, 286], "kinetic_energy_percent": {"O": 93}}, {"branches": 8, "range_cm-1": [297, 348], "kinetic_energy_percent": {"O": 89}}, {"branches": 4, "range_cm-1": [603, 614], "kinetic_energy_percent": {"O": 87, "Sb": 12}}, {"branches": 4, "range_cm-1": [623, 654], "kinetic_energy_percent": {"O": 89, "Sb": 11}}, {"branches": 4, "range_cm-1": [667, 683], "kinetic_energy_percent": {"O": 92}}], "zero_point_energy_meV_per_atom": 41.8, "vibrational_free_energy_meV_per_atom": {"50 K": 41, "100 K": 37, "200 K": 19, "298 K": -10, "600 K": -137, "1000 K": -364}, "vibrational_entropy_J_per_K_mol_atoms": {"50 K": 3.9, "100 K": 11.5, "200 K": 23.5, "298 K": 31.8, "600 K": 48.0, "1000 K": 60.4}, "isochoric_heat_capacity_J_per_K_mol_atoms": {"50 K": 7.4, "100 K": 14.4, "200 K": 19.7, "298 K": 21.9, "600 K": 24.0, "1000 K": 24.6}, "isochoric_specific_heat_at_298_K_J_per_g_K": 0.534, "mean_on_site_force_constant_N_per_m": {"K": 43, "Sb": 410, "O": 151}, "rms_displacement_along_one_axis_at_298_K_Å": {"K": 0.145, "Sb": 0.122, "O": 0.149}, "rms_displacement_along_one_axis_at_0_K_Å": {"K": 0.062, "Sb": 0.042, "O": 0.072}}, "structure": {"cell": {"a": 8.36}, "sites": [["K", "4a", 0.0238, 0.0238, 0.0238], ["K", "4a", 0.284, 0.284, 0.284], ["K", "4a", 0.7893, 0.7893, 0.7893], ["Sb", "4a", 0.5141, 0.5141, 0.5141], ["O", "12b", 0.0054, 0.2138, 0.4416]], "relaxed_in": "r²SCAN", "starting_structure": "a measured one from the Crystallography Open Database"}, "ground_state": {"method": "r²SCAN", "program": "dft", "energy_above_hull_meV_per_atom": 0, "magnetic_order": "none"}, "notes_on_the_results": {"notes": ["The zone's boundary is listed only where a wave doubles the cell. The softest mode there has 46% of its kinetic energy on Sb, 37% on K and 17% on O, and moves the atoms mostly across the wavevector.", "The remaining notes are on the crystal's structure and ground state.", "An estimate puts this formula's other structure higher. It rests on a stored DFT result in the DFT code's r²SCAN+rVV10, shifted by a fit to the scale of the DFT code's r²SCAN. Only the shift depends on a structure that a learned potential relaxed."]}, "run_times": {"this_property": ["r²SCAN single point, 15 runs (28 atoms, 16 k-points): 23 to 39 s each on 4 vCPUs (AMD EPYC), summing to 8.7 min.", "r²SCAN single point, 49 runs (56 atoms): from 15 s to 27 s (both of those: 8 k-points) on 16 vCPUs, summing to 16 min.", "r²SCAN DFPT permittivity and Born charges with their ground state (28 atoms, 3×3×3 k-mesh, further k-points of its own for the field's response): 25 s on 16 vCPUs (AMD EPYC).", "phonopy, phonon spectrum and thermal properties from given force constants (28 atoms): 4 s on 4 vCPUs (AMD EPYC).", "phonopy, phonon density of states from given force constants (28 atoms): 3 s on 4 vCPUs (AMD EPYC).", "phonopy, phonon dispersion from given force constants (28 atoms): 2 s on 4 vCPUs (AMD EPYC).", "Together these used 5.1 vCPU-hours."]}}